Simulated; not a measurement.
{"formula": "C13H14N2O2", "space_group": "P-1", "property": "refractive index and optical absorption", "method": {"name": "r²SCAN+rVV10 by independent particles, moved to HSE06's gap, without excitons, local fields, phonons or spin–orbit coupling", "program": "dft", "known_error": "In our tests on three crystals of molecules or rare-gas atoms the refractive index was 6 to 9% too high, partly because their relaxed cells are denser than the measured ones."}, "notes": ["Local fields, which are strong in a molecule or a molecular ion, would lower the index most along its bonds, and can halve the birefringence, though they hardly changed a carbonate's.", "The onsets rest on HSE06's gap, which is too narrow in such crystals, and leave out excitons, which lower a real edge and so take back much of that error, or reverse it. In our two tests, that gap lay 0.3 and 0.4 eV above the measured edge of absorption.", "Coordinates of k are in the reciprocal axes of the conventional cell."], "caution": "The crystal's structure or ground state is in some doubt; see the notes after the results.", "structure": {"cell": {"a": 5.028, "b": 8.97, "c": 12.753, "alpha": 76.73, "beta": 82.82, "gamma": 79.6}, "sites": [["C", "2i", 0.0355, 0.3417, 0.2576], ["C", "2i", 0.072, 0.442, 0.1586], ["C", "2i", 0.1305, 0.435, 0.8767], ["C", "2i", 0.1684, 0.2587, 0.6115], ["C", "2i", 0.207, 0.6361, 0.6767], ["C", "2i", 0.2607, 0.9957, 0.7397], ["C", "2i", 0.2567, 0.8707, 0.9364], ["C", "2i", 0.3092, 0.3402, 0.5151], ["C", "2i", 0.3461, 1.0028, 0.8486], ["C", "2i", 0.3704, 0.4137, 0.8111], ["C", "2i", 0.4101, 0.5126, 0.7115], ["C", "2i", 0.4314, 0.8966, 0.4166], ["C", "2i", 0.4492, 0.7506, 0.5041], ["H", "2i", 0.0404, 0.0046, 0.743], ["H", "2i", 0.0358, 0.8786, 0.9438], ["H", "2i", 0.0845, 0.8357, 0.5659], ["H", "2i", 0.0998, 0.3573, 0.9543], ["H", "2i", 0.1922, 0.2456, 0.2856], ["H", "2i", 0.2615, 0.4252, 0.1089], ["H", "2i", 0.2229, 0.4531, 0.4722], ["H", "2i", 0.2557, 0.1147, 0.8679], ["H", "2i", 0.3173, 0.8733, 1.0151], ["H", "2i", 0.3514, 0.885, 0.7189], ["H", "2i", 0.3426, 0.7576, 0.918], ["H", "2i", 0.4, 0.5085, 0.3358], ["H", "2i", 0.4331, 0.003, 0.1575], ["H", "2i", 0.467, 0.6803, 0.1637], ["O", "2i", 0.0569, 0.7062, 0.3451], ["O", "2i", 0.2492, 0.0077, 0.4108], ["N", "2i", 0.2373, 0.7436, 0.5792], ["N", "2i", 0.3394, 0.1172, 0.6513]], "relaxed_in": "r²SCAN+rVV10", "starting_structure": "a measured one from the Crystallography Open Database"}, "values": {"refractive_index_at_long_wavelengths": 1.83, "electronic_permittivity": 3.35, "refractive_index_at_589_nm": 1.96, "refractive_index_at_589_nm_by_polarisation": {"at 42° from b": 1.53, "at 48° from b": 1.9, "at 46° from a": 2.36}, "birefringence_at_long_wavelengths": 0.583, "birefringence_at_589_nm": 0.829, "abbe_number": null, "onset_of_direct_absorption_at_1_per_μm_eV": 2.6, "onset_above_band_gap_eV": 0.07, "onset_of_direct_absorption_at_10_per_μm_eV": 2.66, "direct_absorption_at_589_nm_per_μm": 0, "efficiency_of_an_ideal_solar_cell_0.5_μm_thick_by_direct_absorption_percent": 10.5}, "ground_state": {"method": "r²SCAN+rVV10", "program": "dft", "energy_above_hull_meV_per_atom": 161, "magnetic_order": "none"}, "notes_on_the_results": {"notes": ["Every transition is moved up by 0.70 eV, which makes the least direct gap 2.52 eV, as in HSE06. That is also its band gap.", "The transition across r²SCAN+rVV10's least direct gap, at the zone-boundary point k = (0.5, 0, 0.5), is forbidden or nearly so: its Kane energy 2|p|²/m is under 0.01 eV. The first transition at that point whose mean Kane energy is 1 eV or more lies 2.13 eV higher.", "Some polarisation reaches 1 per μm at 2.59 eV, and at 3.64 eV all of them do, a spread of 1.05 eV. The first polarisation lies at 44° from a and the last at 37° from c, 89° apart.", "Up to 10 eV, the mean ε₂, smoothed by 0.1 eV, has peaks of 2.3 at 3.1 eV, 3.1 at 4.8 eV, 3.4 at 6.1 eV and 1.2 at 8.0 eV.", "The mean index rises by 0.2708 from 656 to 486 nm, for an Abbe number of 3.6, which doesn't count, since the crystal absorbs at or near those wavelengths.", "Sunlight (AM1.5G) offers 5.9 mA/cm² above the band gap of 2.52 eV, of which a film 500 nm thick on a mirror, with no reflection at its front, absorbs 5.1. With only the radiative loss of a perfect absorber with that gap, a film's efficiency would be 10.5%.", "The remaining notes are on the crystal's structure and ground state.", "Its volume ends 8% smaller than in the measured structure from which it began. The calculation leaves out thermal and zero-point expansion.", "In our tests on crystals of molecules, so narrow a gap in r²SCAN+rVV10 was typically 25 to 40% narrower than HSE06's, which may itself be too narrow."]}, "run_times": {"this_property": ["HSE06 single point with band energies (62 atoms, 24 k-points, bands at 4 k-points): 72 s on 32 vCPUs (Intel Xeon).", "r²SCAN+rVV10 single point with independent-particle optics (62 atoms, 30 k-points, 228 bands, k·p interpolation between the k-points): 60 s on 16 vCPUs (Intel Xeon).", "r²SCAN+rVV10 single point with independent-particle optics (62 atoms, 30 k-points, 1 k-point for the optics, 79 empty bands): 40 s on 16 vCPUs (Intel Xeon).", "Together these used 65 vCPU-minutes."]}}